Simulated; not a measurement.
{"formula": "Zr5Si2Se2", "space_group": "Cmce", "property": "relaxed structure and formation energy", "method": {"name": "r²SCAN", "program": "dft", "known_error": "On compounds other than oxides and halides in our tests, it missed measured formation enthalpies by 0.06 eV per atom and volumes by 1.6% on average. Its competing phases and elements may have used any of our builds. Put on one zero, their energies agreed within 0.13 meV per atom in nine of ten, but about one magnetic run in fifty ended in another state."}, "notes": ["A learned potential took the relaxation's first steps, and DFT finished it. No distortion of lower symmetry was looked for, except any that an order of spins or orbitals brings, so the crystal may be unstable against one.", "The hull is built from a list of measured and predicted phases of these elements, in the same method. Most of those were relaxed by a learned potential and then loosely by DFT, which in a few left the potential's cell as it was.", "In our tests the cohesive energies of 22 transition metals missed by 0.4 eV per atom on average, and a compound carries its elements' errors in proportion.", "The states at the Fermi level are averaged over about 0.1 eV.", "A label such as Zr1 counts that element's sites, in the structure's order.", "Our list of phases has no other structure of this formula, so none was compared."], "structure": {"cell": {"a": 13.952, "b": 7.049, "c": 7}, "sites": [["Zr", "4a", 0, 0, 0], ["Zr", "16g", 0.129, 0.1689, 0.331], ["Si", "8f", 0, 0.1244, 0.6243], ["Se", "8d", 0.2036, 0, 0]], "relaxed_in": "r²SCAN", "before_relaxation": {"source": "a calculated one from the Alexandria database", "space_group": "Cmce", "cell": {"a": 13.969, "b": 7.082, "c": 7.01}, "sites": [["Zr", "4a", 0, 0, 0], ["Zr", "16g", 0.1299, 0.1695, 0.3314], ["Si", "8f", 0, 0.1244, 0.6248], ["Se", "8d", 0.2038, 0, 0]]}}, "values": {"formation_energy_eV_per_atom": -1.156, "energy_above_hull_meV_per_atom": 50, "cohesive_energy_eV_per_atom": 5.92, "band_gap_eV": 0.0, "states_at_fermi_level_per_eV_per_atom": 0.39, "unenhanced_sommerfeld_coefficient_mJ_per_K2_per_mol_of_atoms": 0.93, "density_g_per_cm3": 6.47, "volume_Å3_per_atom": 19.12, "magnetic_order": "none", "dimensions_of_bonding": 3, "is_polar": false, "nearest_neighbours_Å": {"Si–Si": 2.47, "Zr–Si": 2.73, "Zr–Se": 2.81}, "neighbours": {"Zr1": "4 Si (2 at 2.77 and 2 at 2.79 Å), 2 Se at 2.84 Å and 8 Zr (4 at 3.17 and 4 at 3.18 Å)", "Zr2": "3 Si (1 at 2.73, 1 at 2.75 and 1 at 2.76 Å), 3 Se (1 at 2.81, 1 at 2.82 and 1 at 2.88 Å) and 9 Zr at 3.17 to 3.70 Å", "Si": "1 Si at 2.47 Å and 8 Zr at 2.73 to 2.79 Å", "Se": "7 Zr at 2.81 to 2.88 Å"}, "lowest_mixture_of_other_formulas": [{"formula": "Zr3Si2", "space_group": "P4/mbm", "share_of_atoms": 0.556, "formation_energy_eV_per_atom": -0.928, "structure_is_from": "the Materials Project"}, {"formula": "ZrSe", "space_group": "P-6m2", "share_of_atoms": 0.444, "formation_energy_eV_per_atom": -1.554, "structure_is_from": "the Materials Project"}], "energy_above_that_mixture_meV_per_atom": 50}, "notes_on_the_results": {"notes": ["Through its 2 Se, Zr1 shares corners with 12 Zr (Zr–Se–Zr 68 to 144°). Through its 3 Se, Zr2 shares edges with 2 Zr, and corners with 14 Zr (Zr–Se–Zr 68 to 145°). That count leaves out Si.", "The formation energy is relative to ω-Zr (lower in r²SCAN than its usual form), diamond Si and trigonal Se.", "No lower state came from starting with parallel spins."]}, "run_times": {"relaxation_and_ground_state": ["The learned potential PET-MAD, first guess at the structure, which DFT may not use (18 atoms): 12 s on 4 vCPUs (AMD EPYC).", "r²SCAN single point, 2 runs (18 atoms): 23 s (96 k-points, light settings) and 46 s (36 k-points, spin-polarised) on 4 vCPUs (Intel Xeon).", "r²SCAN single point, 3 runs (18 atoms): from 8 s to 18 s (both of those: 96 k-points, spin-polarised, light settings) on 16 vCPUs, summing to 44 s.", "r²SCAN relaxation (18 atoms, 128 k-points, 6 steps): 10 s on 16 vCPUs (AMD EPYC).", "r²SCAN single point with band energies (18 atoms, 128 k-points, bands at 127 k-points): 52 s on 16 vCPUs (Intel Xeon).", "Together these used 34 vCPU-minutes."]}}